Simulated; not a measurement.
{"formula": "Ba2CoUO6", "space_group": "Fm-3m", "property": "effective masses", "method": {"name": "r²SCAN+U without spin–orbit coupling or phonons, as the bare bands' conductivity masses, averaged over each edge's carriers at 300 K", "program": "The DFT code and BoltzTraP2 26.3.1", "known_error": "We have no test on magnets or on bands as narrow as its electrons', whose masses depend strongly on the functional and the U, and whose real carriers often hop as small polarons."}, "notes": ["The distance to the next band is the least at one k-point, among the states within 0.1 eV of the edge.", "The masses are averaged over magnetic domains.", "The moments are held in their order, which a real crystal may have lost at 300 K. Another order, even of nearly the same energy, can halve or double a heavy mass.", "Values are capped at 50 mₑ. A heavier mass is only rough, and the interpolation's noise can make it far too light.", "These masses can depend strongly on the U, and with the same U two codes differed by a quarter in one of our tests. Real carriers in such a crystal may hop as small polarons, which are left out.", "In reality an actinide's 5f bands are much changed by spin–orbit coupling and by correlation, which are left out, so the figures for any edge that is made of them are only a rough guide.", "The remaining notes are on the crystal's structure and ground state.", "In our tests on oxides, the gap in r²SCAN with a U missed measured ones by 0.5 eV on average, and was about as often too wide as too narrow.", "With spin–orbit coupling a gap in r²SCAN+U is usually too narrow, so it needn't be nearer the real one than the gap without.", "r²SCAN+U can choose the wrong magnetic order, or give one to a crystal that really has none."], "caution": "Some of these results are doubtful; see the notes after them.", "structure": {"cell": {"a": 8.395}, "sites": [["Ba", "8c", 0.25, 0.25, 0.25], ["Co", "4a", 0, 0, 0], ["U", "4b", 0.5, 0.5, 0.5], ["O", "24e", 0.252, 0, 0]], "relaxed_in": "r²SCAN+U (U = 2.3 eV on Co and 1 eV on uranium)", "starting_structure": "a calculated one from the Materials Project"}, "values": {"electron_mass_mₑ": "over 50", "electron_density_of_states_mass_mₑ": 38, "effective_density_of_conduction_states_at_300_K_per_cm3": 5.9e+21, "distance_to_the_next_conduction_band_of_its_spin_eV": 0.05, "hole_mass_mₑ": 1.6, "hole_density_of_states_mass_mₑ": 2.2, "effective_density_of_valence_states_at_300_K_per_cm3": 8.2e+19, "distance_to_the_next_valence_band_of_its_spin_eV": 0.0}, "ground_state": {"method": "r²SCAN+U", "program": "dft", "energy_above_hull_meV_per_atom": 0, "magnetic_order": "antiferromagnetic"}, "notes_on_the_results": {"notes": ["Electrons: 1100 mₑ in all directions. Their density-of-states mass, with all bands and valleys, is 38.0 mₑ. At the edge's own wavevector, the next band of its spin lies 0.05 eV higher. Among the states within 0.1 eV of the edge, that vertical distance is no smaller.", "The gap of these bands, 1.78 eV, is well under HSE06's, 2.98, but HSE06 can overstate the gaps of such compounds, so either may be the nearer.", "The magnetic cell is twice as large as the crystal's primitive cell. That folds the bands, so the next band can be the same one, brought from another wavevector."]}, "run_times": {"this_property": ["r²SCAN+U single point with band energies, 5 runs (20 atoms, 160 k-points, spin-polarised): from 51 s (bands at 63 k-points) to 94 s (bands at 320 k-points) on 16 vCPUs (AMD EPYC), summing to 6.7 min.", "BoltzTraP2, band interpolation and Boltzmann transport (20 atoms, 12 bands, 572 irreducible k-points): 6 s on 4 vCPUs (AMD EPYC).", "Together these used 1.8 vCPU-hours."]}}